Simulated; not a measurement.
{"formula": "C12H8Cl4N2", "space_group": "C2/c", "property": "orbital make-up of the electronic states", "method": {"name": "r²SCAN+rVV10, with Löwdin's projections of the states", "program": "our DFT code", "known_error": "In our tests on 61 crystals, our DFT code and VASP agreed within 0.05 eV on a centre and 1 point on a share nine times in ten, but another choice of orbitals often changes a share by 10 to 60% of itself, and typically moves a centre by 0.1 eV, or by 0.3 for an early metal's d and 0.7 for a metal's p."}, "notes": ["Our DFT code projects the states on free atoms' orbitals, made orthogonal by Löwdin's method, and our own script averages over energy, so counts and shares are approximate.", "A shell's centre is the mean energy of the middle 80% of its filled states, over all its element's atoms, and its marks are the means around their 10% and 90% points. Its count includes its share of the bonds, so a formally empty shell has one too.", "Energies are from the valence-band top, and states are counted down to −12 eV. A shell may have gaps between its marks, so its centre is a mean and needn't be a level. Weight in a distant band can pull a mark far out, and the centre too.", "The shares of the highest filled and the lowest empty state are means over any states that are degenerate with them. Those within 0.3 eV can differ, since a flatter band nearby can outweigh that state.", "The rest of the states lies in shells that aren't named, such as most elements' outer s, or in no orbital, as between the atoms.", "The remaining notes are on the crystal's structure and ground state.", "In a crystal of molecules, the gap in r²SCAN+rVV10 was typically 35 to 45% narrower than by G₀W₀ in our tests."], "caution": "Some of these results are doubtful; see the notes after them.", "structure": {"cell": {"a": 23.929, "b": 3.803, "c": 17.323, "beta": 131.24}, "sites": [["C", "8f", 0.0352, 0.2063, 0.2598], ["C", "8f", 0.0368, 0.3431, 0.1862], ["C", "8f", 0.1011, 0.3608, 0.2017], ["C", "8f", 0.1041, 0.0919, 0.3511], ["C", "8f", 0.1688, 0.1032, 0.3668], ["C", "8f", 0.1693, 0.2385, 0.2922], ["H", "8f", 0.0136, 0.4481, 0.3844], ["H", "8f", 0.2202, 0.0044, 0.438], ["H", "8f", 0.2192, 0.2781, 0.6198], ["H", "8f", 0.236, 0.4199, 0.2661], ["N", "8f", 0.233, 0.2382, 0.3063], ["Cl", "8f", 0.0983, 0.4528, 0.6077], ["Cl", "8f", 0.1139, 0.077, 0.9533]], "relaxed_in": "r²SCAN+rVV10", "starting_structure": "a measured one from the Crystallography Open Database"}, "values": {"filled_shells": {"C 2p": {"electrons_per_atom": 2.7, "centre_eV": -5.81, "lower_mark_eV": -10.4, "upper_mark_eV": -1.4}, "H 1s": {"electrons_per_atom": 0.6, "centre_eV": -7.36, "lower_mark_eV": -10.8, "upper_mark_eV": -4.6}, "N 2p": {"electrons_per_atom": 4.1, "centre_eV": -6.15, "lower_mark_eV": -9.9, "upper_mark_eV": -1.2}, "Cl 3p": {"electrons_per_atom": 5.1, "centre_eV": -4.2, "lower_mark_eV": -7.4, "upper_mark_eV": -2.4}}, "shares_within_0.3_eV_of_the_valence_band_top_percent": {"C 2p": 65, "N 2p": 27, "Cl 3p": 4, "H 1s": 1, "the rest": 3}, "shares_within_0.3_eV_of_the_conduction_band_bottom_percent": {"C 2p": 83, "N 2p": 4, "Cl 3p": 3, "H 1s": 1, "the rest": 9}, "shares_of_the_highest_filled_state_percent": {"C 2p": 65, "N 2p": 29, "Cl 3p": 4, "the rest": 2}, "shares_of_the_lowest_empty_state_percent": {"C 2p": 80, "N 2p": 7, "Cl 3p": 2, "H 1s": 2, "the rest": 9}}, "ground_state": {"method": "r²SCAN+rVV10", "program": "our DFT code", "energy_above_hull_meV_per_atom": 255, "magnetic_order": "none"}, "notes_on_the_results": {"notes": ["What a shell has below the lowest energy that is counted, as in the 2s bands of N, O and F, is left out, so its count can be short. That limit may run through a band here, so the marks and centres of C 2p and H 1s may depend on it."]}, "run_times": {"this_property": ["Our DFT code, r²SCAN+rVV10 single point with density of states (52 atoms, 7×7×7 k-mesh, 15×15×15 k-mesh for the density of states): 8.6 min on 16 vCPUs (AMD EPYC)."]}}